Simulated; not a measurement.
{"material": "monolayer PtSe₂ on Pd(111)", "family": "contacts to monolayer semiconductors", "design": {"channel": "PtSe2", "contact": "Pd", "face": null}, "system": "monolayer PtSe₂ on Pd(111)", "channel": "PtSe₂", "contact": "Pd", "contact_structure": "fcc", "contact_face": "(111)", "method": "One unstrained sheet on a slab of the contact, relaxed in r²SCAN+rVV10 by our DFT code, with 0.1 eV of Gaussian smearing, from a structure that the learned potential PET-MAD had chosen and relaxed. The free sheet's HSE06 band edges, with spin–orbit shifts from r²SCAN in VASP, are placed by the electrostatic potential at the sheet's innermost atoms. The values are the cells' weighted mean.", "check_against_measurements": {"summary": "Against published spectra of 18 monolayers on clean conductors (such as those of Bruix et al.), hole barriers were 0.20 eV off (root mean square, and 0.64 at worst), and the change from one channel to another 0.13 eV off, while three monolayer transistors' electron barriers (Xing et al. and Liu et al.) were 0.16 to 0.63 eV under the calculated ones. The change from one contact to another is much less sure: in those spectra it was 0.23 eV off, no better than predicting no change (0.20), and in devices, mostly of thicker flakes that were calculated as one sheet, it was 0.34 eV off against 0.42, a gain that rests on one laboratory's series, with only 5 of 14 large calculated changes measured at half their size or more. One more measured contact gave no result, as its relaxation didn't settle. A later comparison, with one spectrum each of MoSSe, WSSe, PtTe₂, phosphorene, arsenene and PbI₂ (such as that of Sakano et al.), was worse: their hole barriers were 0.38 eV off (0.73 for phosphorene), and a change of channel 0.41 eV, against 0.73 for predicting none. Beyond those, only the dichalcogenides of Mo and W, PtSe₂, InSe and GaSe were compared. The other properties, the metallic compounds and most of the other contacts weren't.", "properties": {"electron barrier": {"bar": "missed, with an error of 0.23 eV in a change of contact in spectra, against 0.20 for predicting no change, though it met the bar in devices and, over all the spectra, for a change of channel", "least_change_taken_as_resolved": "0.45 eV"}, "hole barrier": {"bar": "missed, with an error of 0.23 eV in a change of contact in spectra, against 0.20 for predicting no change, though it met the bar in devices and, over all the spectra, for a change of channel", "least_change_taken_as_resolved": "0.45 eV"}}, "failed": {"a barrier's change between two contacts, against spectra": "an error in a change of 0.23 eV, against a bar of 0.40 and 0.20 for predicting no change, though it beat that against devices"}}, "limits": "This is an ideal, clean and static contact to an undoped sheet, unlike a metal that is evaporated straight onto one. The free sheet's edges are moved rigidly, which leaves out the contact's screening of the gap and the mixing of their states. Barriers read from transistors can be far lower. Only pure Fe, Co and Ni have spin, and no charge density wave is looked for, though a contact's free top layer can relax into one. The sheet can shift one thin slab's work function by up to about 0.3 eV.", "caution": "Some of these results are doubtful; see the notes after them.", "definitions": "The electron barrier is the sheet's conduction edge less the Fermi level, and the hole barrier the Fermi level less its valence edge. The spacing is between the two facing planes of atoms. The work of separation parts the two without letting either relax.", "free_sheet": {"structure": "1T", "lattice_A": [3.684, 3.684], "ionisation_energy_eV": 5.874, "electron_affinity_eV": 4.133}, "values": {"electron_barrier_eV": 1.163, "hole_barrier_eV": 0.578, "work_function_of_slab_underside_eV": 5.298, "vacuum_level_change_on_adding_sheet_eV": -0.174, "rigid_work_of_separation_J_per_m2": 1.737, "spacing_between_outer_planes_A": 2.191}, "cells": [{"contact_thickness": "4 planes", "contact_strains": [0.0127, 0.0127], "area_A2": 47.03, "weight": 0.5, "values": {"electron_barrier_eV": 1.165, "hole_barrier_eV": 0.576, "work_function_of_slab_underside_eV": 5.307, "vacuum_level_change_on_adding_sheet_eV": -0.178, "rigid_work_of_separation_J_per_m2": 1.711, "spacing_between_outer_planes_A": 2.19}, "largest_force_eV_per_A": 0.003, "structure_from_learned_potential": {"cell_A": [[7.369, 0.0, 0.0], [-3.684, 6.382, 0.0], [0.0, 0.0, 25.628]], "symbols": ["Pt", "Se", "Se", "Pt", "Se", "Se", "Pt", "Se", "Se", "Pt", "Se", "Se", "Pd", "Pd", "Pd", "Pd", "Pd", "Pd", "Pd", "Pd", "Pd", "Pd", "Pd", "Pd", "Pd", "Pd", "Pd", "Pd", "Pd", "Pd", "Pd", "Pd", "Pd", "Pd", "Pd", "Pd", "Pd", "Pd", "Pd", "Pd"], "positions_A": [[3.683, 2.126, 17.26], [3.684, 4.238, 18.628], [5.542, 3.147, 15.872], [1.828, 5.325, 17.28], [1.828, 7.455, 18.628], [3.682, 6.381, 16.017], [7.381, 2.135, 17.279], [7.368, 4.254, 18.622], [9.238, 3.23, 15.873], [5.528, 5.302, 17.279], [5.541, 7.452, 18.627], [7.32, 6.388, 15.871], [0.001, -0.001, 13.663], [2.639, 0.902, 13.712], [0.548, 2.73, 13.737], [-1.594, 4.54, 13.738], [5.269, 1.834, 13.712], [3.145, 3.645, 13.715], [1.046, 5.492, 13.739], [2.632, 5.166, 11.467], [-2.105, 6.078, 11.467], [-0.526, 1.519, 11.467], [4.737, 3.343, 11.467], [4.211, 0.608, 11.467], [2.105, 2.431, 11.467], [0.0, 4.254, 11.467], [1.579, 3.95, 9.243], [4.211, 4.862, 9.243], [5.79, 0.304, 9.243], [3.684, 2.127, 9.243], [-0.526, 5.774, 9.243], [1.053, 1.216, 9.243], [-1.053, 3.039, 9.243], [0.526, 2.735, 7.0], [3.158, 3.647, 7.0], [1.053, 5.47, 7.0], [2.632, 0.912, 7.0], [-1.579, 4.558, 7.0], [0.0, 0.0, 7.0], [5.264, 1.823, 7.0]]}, "structure_after_dft": {"cell_A": [[7.369, 0.0, 0.0], [-3.684, 6.382, 0.0], [0.0, 0.0, 25.628]], "symbols": ["Pt", "Se", "Se", "Pt", "Se", "Se", "Pt", "Se", "Se", "Pt", "Se", "Se", "Pd", "Pd", "Pd", "Pd", "Pd", "Pd", "Pd", "Pd", "Pd", "Pd", "Pd", "Pd", "Pd", "Pd", "Pd", "Pd", "Pd", "Pd", "Pd", "Pd", "Pd", "Pd", "Pd", "Pd", "Pd", "Pd", "Pd", "Pd"], "positions_A": [[3.679, 2.122, 17.241], [3.684, 4.227, 18.596], [5.537, 3.151, 15.863], [1.823, 5.319, 17.269], [1.814, 7.447, 18.596], [3.679, 6.377, 16.016], [7.375, 2.132, 17.269], [7.364, 4.25, 18.584], [9.228, 3.217, 15.863], [5.523, 5.298, 17.269], [5.538, 7.456, 18.596], [7.325, 6.381, 15.863], [-0.001, -0.001, 13.664], [2.637, 0.908, 13.712], [0.539, 2.728, 13.727], [-1.592, 4.549, 13.728], [5.262, 1.83, 13.711], [3.151, 3.642, 13.712], [1.051, 5.484, 13.727], [2.632, 5.166, 11.463], [-2.105, 6.078, 11.463], [-0.526, 1.519, 11.463], [4.737, 3.343, 11.463], [4.211, 0.608, 11.463], [2.105, 2.431, 11.463], [0.0, 4.254, 11.463], [1.579, 3.95, 9.253], [4.211, 4.862, 9.253], [5.79, 0.304, 9.253], [3.684, 2.127, 9.253], [-0.526, 5.774, 9.253], [1.053, 1.216, 9.253], [-1.053, 3.039, 9.253], [0.526, 2.735, 7.02], [3.158, 3.647, 7.02], [1.053, 5.47, 7.02], [2.632, 0.912, 7.02], [-1.579, 4.558, 7.02], [0.0, 0.0, 7.02], [5.264, 1.823, 7.02]]}}, {"contact_thickness": "5 planes", "contact_strains": [0.0127, 0.0127], "area_A2": 47.03, "weight": 0.5, "values": {"electron_barrier_eV": 1.161, "hole_barrier_eV": 0.58, "work_function_of_slab_underside_eV": 5.289, "vacuum_level_change_on_adding_sheet_eV": -0.17, "rigid_work_of_separation_J_per_m2": 1.762, "spacing_between_outer_planes_A": 2.192}, "largest_force_eV_per_A": 0.004, "structure_from_learned_potential": {"cell_A": [[7.369, 0.0, 0.0], [-3.684, 6.382, 0.0], [0.0, 0.0, 27.858]], "symbols": ["Pt", "Se", "Se", "Pt", "Se", "Se", "Pt", "Se", "Se", "Pt", "Se", "Se", "Pd", "Pd", "Pd", "Pd", "Pd", "Pd", "Pd", "Pd", "Pd", "Pd", "Pd", "Pd", "Pd", "Pd", "Pd", "Pd", "Pd", "Pd", "Pd", "Pd", "Pd", "Pd", "Pd", "Pd", "Pd", "Pd", "Pd", "Pd", "Pd", "Pd", "Pd", "Pd", "Pd", "Pd", "Pd"], "positions_A": [[5.792, 0.303, 19.489], [5.793, 2.414, 20.856], [7.651, 1.323, 18.101], [3.936, 3.501, 19.509], [3.936, 5.631, 20.858], [5.791, 4.558, 18.246], [9.49, 0.312, 19.508], [9.476, 2.431, 20.85], [11.346, 1.406, 18.102], [7.636, 3.478, 19.507], [7.649, 5.628, 20.856], [9.428, 4.564, 18.099], [0.005, 0.011, 15.943], [2.654, 0.906, 15.968], [0.511, 2.717, 15.969], [-1.579, 4.558, 15.892], [5.25, 1.822, 15.945], [3.15, 3.668, 15.969], [1.06, 5.46, 15.942], [2.632, 5.166, 13.693], [-2.105, 6.078, 13.693], [-0.526, 1.519, 13.693], [4.737, 3.343, 13.693], [4.211, 0.608, 13.693], [2.105, 2.431, 13.693], [0.0, 4.254, 13.693], [1.579, 3.95, 11.462], [4.211, 4.862, 11.462], [5.79, 0.304, 11.462], [3.684, 2.127, 11.462], [-0.526, 5.774, 11.462], [1.053, 1.216, 11.462], [-1.053, 3.039, 11.462], [0.526, 2.735, 9.243], [3.158, 3.647, 9.243], [1.053, 5.47, 9.243], [2.632, 0.912, 9.243], [-1.579, 4.558, 9.243], [0.0, 0.0, 9.243], [5.264, 1.823, 9.243], [-0.526, 1.519, 7.0], [2.105, 2.431, 7.0], [0.0, 4.254, 7.0], [-2.105, 6.078, 7.0], [4.737, 3.343, 7.0], [2.632, 5.166, 7.0], [4.211, 0.608, 7.0]]}, "structure_after_dft": {"cell_A": [[7.369, 0.0, 0.0], [-3.684, 6.382, 0.0], [0.0, 0.0, 27.858]], "symbols": ["Pt", "Se", "Se", "Pt", "Se", "Se", "Pt", "Se", "Se", "Pt", "Se", "Se", "Pd", "Pd", "Pd", "Pd", "Pd", "Pd", "Pd", "Pd", "Pd", "Pd", "Pd", "Pd", "Pd", "Pd", "Pd", "Pd", "Pd", "Pd", "Pd", "Pd", "Pd", "Pd", "Pd", "Pd", "Pd", "Pd", "Pd", "Pd", "Pd", "Pd", "Pd", "Pd", "Pd", "Pd", "Pd"], "positions_A": [[5.787, 0.299, 19.468], [5.791, 2.407, 20.818], [7.643, 1.326, 18.086], [3.93, 3.497, 19.49], [3.925, 5.622, 20.818], [5.787, 4.554, 18.236], [9.484, 0.308, 19.49], [9.471, 2.426, 20.804], [11.338, 1.394, 18.086], [7.63, 3.474, 19.49], [7.643, 5.631, 20.818], [9.431, 4.56, 18.086], [0.002, 0.006, 15.929], [2.65, 0.908, 15.95], [0.514, 2.72, 15.95], [-1.58, 4.558, 15.882], [5.256, 1.822, 15.93], [3.151, 3.664, 15.95], [1.056, 5.463, 15.929], [2.632, 5.166, 13.681], [-2.105, 6.078, 13.681], [-0.526, 1.519, 13.681], [4.737, 3.343, 13.681], [4.211, 0.608, 13.681], [2.105, 2.431, 13.681], [0.0, 4.254, 13.681], [1.579, 3.95, 11.465], [4.211, 4.862, 11.465], [5.79, 0.304, 11.465], [3.684, 2.127, 11.465], [-0.526, 5.774, 11.465], [1.053, 1.216, 11.465], [-1.053, 3.039, 11.465], [0.526, 2.735, 9.261], [3.158, 3.647, 9.261], [1.053, 5.47, 9.261], [2.632, 0.912, 9.261], [-1.579, 4.558, 9.261], [0.0, 0.0, 9.261], [5.264, 1.823, 9.261], [-0.526, 1.519, 7.032], [2.105, 2.431, 7.032], [0.0, 4.254, 7.032], [-2.105, 6.078, 7.032], [4.737, 3.343, 7.032], [2.632, 5.166, 7.032], [4.211, 0.608, 7.032]]}}], "notes_on_the_results": {"notes": ["the sheet is chemically bound, by over 1 J/m², so mixed states may lie in its gap, and the barriers only say where the free sheet's edges would lie"]}, "run_times": ["starting structure from the learned potential PET-MAD, 2 runs (40 to 47 atoms): 22 to 24 s each on 16 vCPUs (Intel Xeon).", "r²SCAN+rVV10 relaxation in our DFT code, 2 runs (40 to 47 atoms): 124 to 195 s each on 16 vCPUs (AMD EPYC).", "r²SCAN+rVV10 single point in our DFT code, 2 runs (40 to 47 atoms): 181 to 266 s each on 16 vCPUs (AMD EPYC).", "r²SCAN+rVV10 single points on the whole and its two parts in our DFT code, 2 runs (40 to 47 atoms): 63 to 75 s each on 16 vCPUs (AMD EPYC)."]}